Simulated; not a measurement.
{"step": "Ni(EtCp)2* → Ni(EtCp)* + (EtCp)*", "abbreviations": {"EtCp": "ethylcyclopentadienyl, C7H9"}, "face": "Ni(111)", "about": "Part of a network of reactions for the thermal atomic layer deposition of Ni on itself. The slab was cut from the crystal at rev-vdW-DF2's lattice (a = 3.497 Å), and is 6.1 Å thick, with its lowest 50% of atoms held. It's a magnet in rev-vdW-DF2, with up to 0.7 μB on an atom, and the learned potentials that proposed its structures take no spin. In rev-vdW-DF2's tests of this slab with Cl, CO and an adatom, a finer k-mesh than the energies' moved an energy of adsorption by up to 0.01 eV (0.8%), a wider cell (where the site was the same) by 0.007 eV (0.4%), and more held layers by 0.01 eV (0.6%), where the percentages are of those energies' mean size. r²SCAN+rVV10 makes the clean slab a stronger magnet than rev-vdW-DF2 does (0.81 μB an atom against 0.65), and can stand apart on it: counted from CH₄ and H₂, it puts a C atom 0.48 eV higher, against at most 0.13 on the pure metals without spin.", "method": "Plane-wave PAW DFT in our DFT code. rev-vdW-DF2 made the structures and vibrations, from starts that learned potentials proposed, and r²SCAN+rVV10, optB88-vdW and RPBE are single points on those structures. optB88-vdW is close kin to rev-vdW-DF2, so their agreement shows little, and RPBE has no dispersion, so it binds large fragments too weakly. A star marks what is adsorbed. Each fragment is alone in its cell on a clean face, where a film that grows is crowded and rough. Energies are electronic, with no zero-point energy unless they say so. The slab is Ni100, with its lowest 50 atoms held, in a cell of 1.32 nm² by 25 Å, with a dipole correction. Its k-mesh is 2×2 shifted for structures and 2×2 shifted for energies, which are extrapolated from a Gaussian smearing of 0.2 eV. Each energy had a search for lower electronic states. rev-vdW-DF2's also tested for a magnet, and the other methods have spin only where it found one. Wavenumbers are with the slab held still, so by the reduced mass the stretch of a bond to one of its atoms is too low, by up to about half where that atom is much the lighter. Reactants and products are each at their lowest found, and apart, from runs that aren't among those timed here. For a metal complex that any cycle doses, a whole silane, H2, O2, O3 and N2O, that is only among the forms in which it lands from the gas. Free molecules and solids were relaxed in rev-vdW-DF2 too, in cells and meshes of their own, and each method has one cutoff for them and the slab. Atoms count as bonded within 1.22 times the sum of their covalent radii plus 0.1 Å, and hollows of different stacking aren't told apart.", "search": "The learned potential PET-MAD began 32 scans, and refined the lowest, which it also tried at 24 other places. Another learned potential climbed from 32 copies of the lowest tops. DFT tried 4 of the lowest paths, and a lower one may exist. Moves between sites and conformers are taken to be faster than the step. One calculator jumped between all these structures, which is the likely cause of any warning on its trajectory's energy.", "known_errors": ["Against 15 barriers of small molecules on Ru, Rh, Ir and NiAl, derived from measurements (three are those of functionals that match molecular beams, one of them RPBE), the mean absolute error was 0.41 eV (46% of the mean size) in rev-vdW-DF2, 0.50 (55%) in r²SCAN+rVV10, 0.35 (39%) in optB88-vdW and 0.16 (18%) in RPBE. On average rev-vdW-DF2 put the 7 from the gas 0.56 eV (77%) too low, the 5 splittings on the surface 0.29 eV (31%) too low and the 3 recombinations 0.28 eV (22%) too high. In rev-vdW-DF2, 29 differences between them of over 0.2 eV (0.87 on average) were 58% off, and 86% had the right sign. So rev-vdW-DF2 missed our pass mark (0.2 eV and 25%, with differences under 50% off and 85% right in sign). RPBE met it. Trends between faces are barely tested. No measured case had a halogen, a precursor or a large ligand, or was on Mo or a silicide.", "In all 26 whole reactions that were checked against tabulated enthalpies (of metal halides, carbonyls and RuO₄), all four methods put the way from the gaseous precursor to the film too far uphill, by a mean 1.6 to 1.9 eV a molecule (47% to 57% of the mean size). Their spread doesn't show this error, and how it's shared among the steps is unknown.", "A random 162 steps were searched again on PET-MAD alone, about three times as hard and from another seed. In rev-vdW-DF2 its top was over 0.1 eV lower (about 14% of a typical barrier) in 24, and that much higher in 11. Only 10 of the lower ones were converged saddles that lead to the products, and those were at most 0.5 eV lower.", "As a test of the program alone, VASP made r²SCAN+rVV10 single points on the same structures for 1099 steps of smaller fragments without spin. Its barriers differed from our DFT code's by a mean 0.004 eV (0.6% of their mean size), and by at most 0.03."], "outcome": "On the lowest proposed path DFT couldn't converge this step's saddle, so the barrier is only an estimate, which may be too high or too low. The top is no stationary point: DFT relaxed it with its reacting coordinates held where PET-MAD's path was highest, and with springs on any other bond within the adsorbate that was about to part. Its distances from the slab were held too, as a first relaxation slid away from that point or was otherwise unsound. ", "reaction_energy_eV": {"rev-vdW-DF2": -1.78, "r²SCAN+rVV10": -1.74, "optB88-vdW": -1.75, "RPBE": -1.42, "range": "0.36 eV, 22% of their mean size (0.04 eV without RPBE)", "signs": "agree"}, "in_rev-vdW-DF2": {"apart": {"Ni(EtCp)2*": "C to 1 Ni (×2); C to 3 Ni", "Ni(EtCp)*": "Ni to 3 Ni", "(EtCp)*": "C to 1 Ni (×5)"}, "at_the_top": {"bonds_to_the_slab_Å": {"C9–Ni(s)": [2.15], "C10–Ni(s)": [2.06], "C12–Ni(s)": [1.95], "C14–Ni(s)": [2.13, 2.18, 2.26], "H15–Ni(s)": [1.82], "C16–Ni(s)": [2.03]}, "own_bonds_Å": {"C2–C6": 1.52, "C6–C9": 1.51, "C9–C10": 1.44, "C10–C12": 1.47, "Ni1–C14": 1.98, "C12–C14": 1.49, "C14–H15": 1.15, "Ni1–C16": 2.02, "C9–C16": 1.48, "C14–C16": 1.52, "C18–C22": 1.53, "Ni1–C25": 2.16, "C22–C25": 1.5, "Ni1–C26": 2.09, "C25–C26": 1.44, "Ni1–C28": 2.07, "C26–C28": 1.44, "Ni1–C30": 2.08, "C28–C30": 1.43, "Ni1–C32": 2.13, "C25–C32": 1.43, "C30–C32": 1.44}, "bader_charge_e": -0.23, "bader_charges_e": {"Ni1": 0.58, "C2": 0.02, "C6": 0.06, "C9": -0.08, "C10": -0.11, "C12": -0.15, "C14": -0.31, "C16": -0.23, "C18": 0.01, "C22": 0.05, "C25": -0.08, "C26": -0.13, "C28": -0.12, "C30": -0.11, "C32": -0.11}, "work_function_eV": {"clean": 5.34, "with_it": 4.13}, "d_band_centre_of_the_bonded_atoms_when_clean_eV": -1.46, "moment_of_the_cell_μB": {"clean": 64.57, "with_it": 63.33}, "largest_move_of_a_slab_atom_Å": 0.26, "wavenumbers_cm-1": "10i 44 50 62 73 79 81 89 95 115 144 152 177 212 223 233 246 281 293 327 349 363 410 420 449 509 541 563 574 597 612 692 726 739 745 751 768 783 799 804 818 827 847 858 868 881 914 962 968 980 1002 1020 1029 1034 1037 1041 1054 1083 1103 1185 1202 1208 1213 1233 1238 1247 1282 1320 1324 1342 1356 1357 1363 1375 1390 1408 1408 1427 1431 1443 1453 2503 2792 2821 2871 2892 2914 2919 2966 2975 2985 3009 3011 3058 3082 3112 3131 3137 3149", "structure_Å": "Ni1 0.00 0.00 3.61; C2 3.91 2.93 3.05; H3 4.43 2.06 3.46; H4 4.37 3.14 2.06; H5 4.12 3.80 3.68; C6 2.41 2.71 2.95; H7 1.92 3.60 2.52; H8 1.99 2.60 3.97; C9 1.95 1.48 2.19; C10 2.64 0.22 2.11; H11 3.61 0.04 2.58; C12 1.66 -0.86 1.95; H13 1.79 -1.85 2.41; C14 0.33 -0.25 1.67; H15 -0.64 -0.83 1.85; C16 0.50 1.21 2.07; H17 -0.27 1.98 2.15; C18 -2.03 -3.33 3.35; H19 -1.06 -3.28 2.82; H20 -2.70 -3.96 2.74; H21 -1.86 -3.85 4.31; C22 -2.63 -1.95 3.56; H23 -3.61 -2.04 4.07; H24 -2.88 -1.50 2.58; C25 -1.77 -0.99 4.34; C26 -0.62 -1.30 5.13; H27 -0.21 -2.29 5.30; C28 -0.09 -0.08 5.68; H29 0.76 0.01 6.35; C30 -0.90 0.99 5.20; H31 -0.77 2.05 5.42; C32 -1.94 0.43 4.37; H33 -2.70 0.99 3.83; Ni(s) 2.81 1.10 0.25; Ni(s) 1.61 -1.10 0.01; Ni(s) -0.89 -1.04 0.05; Ni(s) 0.29 1.12 0.05"}}, "notes": ["Ni(EtCp)2* is taken as it lands from the gas, with no full bond from its Ni to the slab. A form with one may be much lower, and may be the one in which it lands on another face.", "Whatever has over nine atoms other than H is in a wider cell than the rest. Each energy is taken against its own cell's clean slab.", "In RPBE the reactant lies above the free molecule at this structure, so that method's rates here mean little."], "run_times": ["a search for a fragment's poses with the learned potential PET-MAD (133 atoms): 2,080 s on 16 vCPUs (AMD EPYC).", "a search for a step's saddles with the learned potential PET-MAD (133 atoms): 3,923 s on 16 vCPUs (AMD EPYC).", "rev-vdW-DF2 search for a saddle and its ends in our DFT code, with the learned potential PET-MAD choosing the steps, 3 runs (133 atoms): 1,724 to 20,588 s each on 16 vCPUs (Intel Xeon).", "rev-vdW-DF2 relaxation of a slab in our DFT code (100 atoms): 535 s on 16 vCPUs (Intel Xeon).", "rev-vdW-DF2 single point on a slab in our DFT code, with a search for lower electronic states, 3 runs (100 to 133 atoms): 299 to 577 s each on 16 vCPUs (AMD EPYC, Intel Xeon).", "r²SCAN+rVV10 single point on a slab in our DFT code, with a search for lower electronic states, 2 runs (100 to 133 atoms): 732 to 3,575 s each on 16 vCPUs (Intel Xeon).", "optB88-vdW single point on a slab in our DFT code, with a search for lower electronic states, 2 runs (100 to 133 atoms): 308 to 526 s each on 16 vCPUs (AMD EPYC, Intel Xeon).", "RPBE single point on a slab in our DFT code, with a search for lower electronic states, 2 runs (100 to 133 atoms): 275 to 389 s each on 16 vCPUs (AMD EPYC, Intel Xeon).", "searches for saddles and their ends with a learned potential, and not DFT (133 atoms): 34 s on one shared H100.", "rev-vdW-DF2 relaxation of a held top in our DFT code, with the learned potential PET-MAD choosing the steps, 2 runs (133 atoms): 544 to 662 s each on 16 vCPUs (Intel Xeon).", "rev-vdW-DF2 force constants of an adsorbate by finite differences in our DFT code, 6 runs (133 atoms): 1,590 to 4,911 s each on 16 vCPUs (AMD EPYC, Intel Xeon)."]}